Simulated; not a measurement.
{"formula": "Y3Rh9Sn3Ge2", "space_group": "P-62m", "property": "electric field gradients and quadrupole couplings", "method": {"name": "r²SCAN", "program": "dft", "known_error": "In our tests on 74 crystals, 83 quadrupole couplings of various elements lay typically 10% from the measured ones, and within 25% four times in five, though small ones can be far off."}, "notes": ["The gradients are for atoms at rest. Vzz is the tensor's principal value of largest size. A coupling is the size of eQVzz/h, for the isotope's tabulated quadrupole moment Q (Stone, IAEA, INDC(NDS)-0833, 2021). A site's number counts its element's sites in the structure's order.", "Spin–orbit coupling is left out, which can move the gradients at and beside Sn. In our tests it moved some heavy elements' by next to nothing, and Bi's in Bi₂Se₃ by over half."], "caution": "Some of these results are doubtful; see the notes after them.", "values": {"sites": {"Y": {"Vzz_1e21_V_per_m2": 2.12, "asymmetry": 0.06}, "Rh1": {"Vzz_1e21_V_per_m2": 3.67, "asymmetry": 0.33}, "Rh2": {"Vzz_1e21_V_per_m2": 4.15, "asymmetry": 0.6}, "Sn": {"Vzz_1e21_V_per_m2": 2.82, "asymmetry": 0.35}, "Ge": {"Vzz_1e21_V_per_m2": -4.41, "asymmetry": 0.0, "Vzz_axis": "along c", "isotope": "73Ge", "quadrupole_coupling_size_MHz": 20.9, "highest_NQR_line_MHz": 3.48}}}, "structure": {"cell": {"a": 9.744, "c": 3.557}, "sites": [["Y", "3f", 0.3972, 0, 0], ["Rh", "3g", 0.163, 0, 0.5], ["Rh", "6k", 0.181, 0.7033, 0.5], ["Sn", "3f", 0.7611, 0, 0], ["Ge", "2c", "1/3", "2/3", 0]], "relaxed_in": "r²SCAN", "starting_structure": "a guess, made by putting other elements into another crystal's structure, and relaxing or resizing it with learned potentials"}, "ground_state": {"method": "r²SCAN", "program": "dft", "energy_above_hull_meV_per_atom": 0, "magnetic_order": "none"}, "notes_on_the_results": {"notes": ["By Löwdin's projections, Ge's p orbital along the axis of Vzz holds 0.96 electrons, and the two across it 0.97 each on average. These counts move charge from anions to cations, so they compare only between sites with like neighbours, and to about 0.03 electron. In our tests an imbalance of under 0.2 electron followed the gradient poorly.", "At Y, Rh1, Rh2 and Sn, a coarser mesh of k-points may change the gradient by up to a quarter, or by 0.04 × 10²¹ V/m² where it is small."]}, "run_times": {"this_property": ["r²SCAN single point with electric field gradients (17 atoms, 882 k-points): 35 s on 16 vCPUs (Intel Xeon).", "r²SCAN single point with electric field gradients (17 atoms, 350 k-points): 39 s on 4 vCPUs (AMD EPYC).", "r²SCAN single point (17 atoms, 350 k-points): 69 s on 4 vCPUs (AMD EPYC).", "Together these used 17 vCPU-minutes."]}}